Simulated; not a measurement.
{"formula": "TiRh3Zn2", "space_group": "Cmmm", "property": "relaxed structure and formation energy", "method": {"name": "r²SCAN", "program": "dft", "known_error": "On alloys and other crystals with few anions or none in our tests, it missed measured formation enthalpies by 0.05 eV per atom and volumes by 1.5% on average. Its competing phases and elements may have used any of our builds. Put on one zero, their energies agreed within 0.13 meV per atom in nine of ten, but about one magnetic run in fifty ended in another state."}, "notes": ["A learned potential took the relaxation's first steps, and DFT finished it. No distortion of lower symmetry was looked for, except any that an order of spins or orbitals brings, so the crystal may be unstable against one.", "The hull is built from a list of measured and predicted phases of these elements, in the same method. Most of those were relaxed by a learned potential and then loosely by DFT, which in a few left the potential's cell as it was.", "In our tests the cohesive energies of 22 transition metals missed by 0.4 eV per atom on average, and a compound carries its elements' errors in proportion.", "The states at the Fermi level are averaged over about 0.1 eV.", "A label such as Rh1 counts that element's sites, in the structure's order.", "The formation energy is relative to ω-Ti (lower in r²SCAN than its usual form), fcc Rh and hcp Zn.", "Our list of phases has no other structure of this formula, so none was compared."], "values": {"formation_energy_eV_per_atom": -0.743, "energy_above_hull_meV_per_atom": 0, "cohesive_energy_eV_per_atom": 4.73, "band_gap_eV": 0.0, "states_at_fermi_level_per_eV_per_atom": 0.27, "unenhanced_sommerfeld_coefficient_mJ_per_K2_per_mol_of_atoms": 0.63, "density_g_per_cm3": 9.88, "volume_Å3_per_atom": 13.65, "magnetic_order": "none", "dimensions_of_bonding": 3, "is_polar": false, "nearest_neighbours_Å": {"Ti–Rh": 2.56, "Rh–Zn": 2.58}, "neighbours": {"Ti": "8 Rh (2 at 2.56, 4 at 2.60 and 2 at 2.64 Å), 4 Zn (2 at 2.97 and 2 at 3.00 Å) and 2 Ti at 3.12 Å", "Rh1": "2 Ti at 2.56 Å, 6 Zn (2 at 2.59, 2 at 2.61 and 2 at 2.62 Å) and 6 Rh (1 at 2.95, 4 at 3.03 and 1 at 3.04 Å)", "Rh2": "5 Zn at 2.58 to 2.63 Å, 3 Ti (2 at 2.60 and 1 at 2.64 Å) and 6 Rh at 2.98 to 3.03 Å", "Zn1": "8 Rh at 2.62 Å, 4 Ti at 2.97 Å and 2 Zn at 3.00 Å", "Zn2": "8 Rh (4 at 2.59 and 4 at 2.63 Å) and 6 Zn (2 at 3.00 and 4 at 3.03 Å)", "Zn3": "8 Rh (2 at 2.58 and 6 at 2.61 Å), 2 Ti at 3.00 Å and 4 Zn (2 at 3.00 and 2 at 3.03 Å)"}, "lowest_mixture_of_other_formulas": [{"formula": "TiRh4Zn3", "space_group": "P4/mmm", "share_of_atoms": 0.667, "formation_energy_eV_per_atom": -0.679, "structure_is_from": "OQMD"}, {"formula": "TiRh2Zn", "space_group": "Fm-3m", "share_of_atoms": 0.333, "formation_energy_eV_per_atom": -0.856, "structure_is_from": "the Materials Project"}], "energy_above_that_mixture_meV_per_atom": -5}, "structure": {"cell": {"a": 4.269, "b": 12.802, "c": 5.994}, "sites": [["Ti", "4i", 0, 0.1609, 0], ["Rh", "4k", 0, 0, 0.254], ["Rh", "8n", 0, 0.3316, 0.2483], ["Zn", "2b", 0.5, 0, 0], ["Zn", "2c", 0.5, 0, 0.5], ["Zn", "4j", 0, 0.1678, 0.5]], "relaxed_in": "r²SCAN", "before_relaxation": {"source": "a calculated one from the Alexandria database", "space_group": "Cmmm", "cell": {"a": 4.313, "b": 12.936, "c": 6.056}, "sites": [["Ti", "4i", 0, 0.1611, 0], ["Rh", "4k", 0, 0, 0.2535], ["Rh", "8n", 0, 0.3314, 0.2471], ["Zn", "2b", 0.5, 0, 0], ["Zn", "2c", 0.5, 0, 0.5], ["Zn", "4j", 0, 0.1677, 0.5]]}}, "notes_on_the_results": {"notes": ["The relaxed crystal is itself among the listed phases, one from Alexandria.", "No lower state came from starting with parallel spins.", "Its electrons could fill whole bands, but these overlap the next by at least 1.37 eV."]}, "run_times": {"relaxation_and_ground_state": ["The learned potential PET-MAD, first guess at the structure, which DFT may not use (12 atoms): 15 s on 4 vCPUs (Intel Xeon).", "r²SCAN single point, 5 runs (12 atoms): from 13 s (192 k-points, spin-polarised, light settings) to 26 s (192 k-points, light settings) on 4 vCPUs, summing to 87 s.", "r²SCAN relaxation (12 atoms, 216 k-points, 5 steps): 7 s on 16 vCPUs (AMD EPYC).", "r²SCAN single point with band energies (12 atoms, 270 k-points, bands at 238 k-points): 12 s on 16 vCPUs (AMD EPYC).", "Together these used 12 vCPU-minutes."]}}